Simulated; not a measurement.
{"formula": "Ag2Cr2GeS6", "space_group": "C2/m", "property": "band gap and magnetic moments under pressure", "method": {"name": "r²SCAN, from cells of slightly less and more volume with the shape and atoms relaxed, at 0 K", "program": "dft", "known_error": "In our tests of r²SCAN on nine mostly stiff crystals without moments, the gap's dE/d ln V was on average 1.0 eV from the measured one and its dE/dP 7 meV per GPa, though a soft crystal's error per GPa can be many times that, and those tests say nothing of a magnet's slopes."}, "notes": ["The remaining notes are on the crystal's structure and ground state.", "r²SCAN can choose the wrong magnetic order, or give one to a crystal that really has none."], "caution": "The crystal's structure or ground state is in some doubt; see the notes after the results.", "structure": {"cell": {"a": 6.087, "b": 10.418, "c": 7.274, "beta": 98.67}, "sites": [["Ag", "4g", 0, 0.1601, 0], ["Cr", "4h", 0, 0.3409, 0.5], ["Ge", "2c", 0, 0, 0.5], ["S", "4i", 0.3583, 0, 0.6863], ["S", "8j", 0.1359, 0.1687, 0.3215]], "relaxed_in": "r²SCAN", "starting_structure": "a calculated one from the Alexandria database"}, "values": {"gap_slope_with_pressure_meV_per_GPa": null, "gap_slope_with_log_volume_eV": null, "least_direct_gap_slope_with_log_volume_eV": null, "log_moment_slope_with_log_volume": null, "hydrostatic_bulk_modulus_GPa": null}, "ground_state": {"method": "r²SCAN", "program": "dft", "energy_above_hull_meV_per_atom": 38, "band_gap_eV": 1.47, "magnetic_order": "antiferromagnetic"}, "notes_on_the_results": {"notes": ["Under pressure the cell's shape doesn't follow smoothly, so the numbers that follow may be far off, and don't count as results. With 2% less and more volume (steps of 0.02 in ln V), and the shape and atoms relaxed, in the same magnetic order, the pressure changes by +0.34 and −0.67 GPa, which is a bulk modulus of 25.2 GPa. Each 1% of volume changes a by 0.12%, b by 0.28% and c by 1.02%, and the angles too. The r²SCAN gap changes by −25 meV when squeezed and by +18 meV when stretched, so dE/d ln V is 1.07 eV and dE/dP is −42.6 meV per GPa. The least direct gap changes by −62 meV when squeezed and by +36 meV when stretched. Those make no single slope. The squeezed side alone gives a dE/d ln V of 3.11 eV and the stretched side 1.82, and neither counts as a result. The integral of the spin density's size, which is 0.61 μB per atom, changes by −0.18% when squeezed and by +0.34% when stretched, so d ln m/d ln V is 0.13.", "The remaining notes are on the crystal's structure and ground state.", "Without a U, the gap in r²SCAN of a compound with moments on an open d shell can be several times too narrow."]}, "run_times": {"this_property": ["r²SCAN relaxation in a fixed cell, 9 runs (22 atoms, 80 k-points, spin-polarised): from 21 s (1 step) to 67 s (5 steps) on 16 vCPUs (AMD EPYC), summing to 7.0 min.", "r²SCAN single point with band energies, 3 runs (22 atoms, 80 k-points, spin-polarised): from 27 s to 37 s (both of those: bands at 54 k-points) on 16 vCPUs (AMD EPYC), summing to 95 s.", "Together these used 2.3 vCPU-hours."]}}